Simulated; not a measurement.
{"formula": "Na2CdPb", "space_group": "F-43m", "property": "relaxed structure and formation energy", "method": {"name": "r²SCAN", "program": "our DFT code", "known_error": "On alloys and other crystals with few anions or none in our tests, it missed measured formation enthalpies by 0.05 eV per atom and volumes by 1.5% on average. Its competing phases and elements may have used one too. Put on one zero, their energies agreed within 0.13 meV per atom in nine of ten, but about one magnetic run in fifty ended in another state."}, "notes": ["A learned potential took the relaxation's first steps, and DFT finished it. No distortion of lower symmetry was looked for, except any that an order of spins or orbitals brings, so the crystal may be unstable against one.", "The values with spin–orbit coupling rest on a further run, with no atom moved. All the others leave it out. In our tests on six compounds, our DFT code and VASP differed by 0.01 eV per atom on average in the coupling's effect on the formation energy.", "The hull is built from a list of measured and predicted phases of these elements, in the same method. Most of those were relaxed by a learned potential and then loosely by DFT, which in a few left the potential's cell as it was.", "Without spin–orbit coupling, which lowers free atoms of Tl, Pb, Bi and Po, the cohesive energy is too high.", "The states at the Fermi level are averaged over about 0.1 eV.", "A label such as Na1 counts that element's sites, in the structure's order.", "The formation energy is relative to bcc Na, hcp Cd and fcc Pb.", "A real form can lie above another if it is made at high pressure or temperature. DFT can also misrank two forms, as r²SCAN puts rutile above anatase, and hcp Co above bcc."], "caution": "Some of these results are doubtful; see the notes after them.", "structure": {"cell": {"a": 7.37}, "sites": [["Na", "4a", 0, 0, 0], ["Na", "4c", 0.25, 0.25, 0.25], ["Cd", "4b", 0.5, 0.5, 0.5], ["Pb", "4d", 0.75, 0.75, 0.75]], "relaxed_in": "r²SCAN", "before_relaxation": {"source": "a measured one from the Crystallography Open Database", "space_group": "F-43m", "cell": {"a": 7.39}, "sites": [["Na", "4a", 0, 0, 0], ["Na", "4c", 0.25, 0.25, 0.25], ["Cd", "4b", 0.5, 0.5, 0.5], ["Pb", "4d", 0.75, 0.75, 0.75]]}}, "values": {"formation_energy_eV_per_atom": -0.234, "energy_above_hull_meV_per_atom": 7, "cohesive_energy_eV_per_atom": 1.74, "band_gap_eV": 0.0, "states_at_fermi_level_per_eV_per_atom": 0.1, "unenhanced_sommerfeld_coefficient_mJ_per_K2_per_mol_of_atoms": 0.23, "density_g_per_cm3": 6.07, "volume_Å3_per_atom": 25.02, "magnetic_order": "none", "formation_energy_with_spin_orbit_eV_per_atom": -0.248, "band_gap_with_spin_orbit_eV": 0.0, "states_at_fermi_level_with_spin_orbit_per_eV_per_atom": 0.1, "dimensions_of_bonding": 3, "is_polar": false, "nearest_neighbours_Å": {"Na–Cd": 3.19, "Na–Na": 3.19, "Na–Pb": 3.19}, "neighbours": {"Na1": "4 Na at 3.19 Å, 4 Pb at 3.19 Å and 6 Cd at 3.69 Å", "Na2": "4 Na at 3.19 Å, 4 Cd at 3.19 Å and 6 Pb at 3.69 Å", "Cd": "10 Na (4 at 3.19 and 6 at 3.69 Å) and 4 Pb at 3.19 Å", "Pb": "10 Na (4 at 3.19 and 6 at 3.69 Å) and 4 Cd at 3.19 Å"}, "lowest_mixture_of_other_formulas": [{"formula": "NaCd2", "space_group": "P6_3/mmc", "share_of_atoms": 0.375, "formation_energy_eV_per_atom": -0.142, "structure_is_by_analogy": true}, {"formula": "Na9Pb4", "space_group": "P6_3/mmc", "share_of_atoms": 0.325, "formation_energy_eV_per_atom": -0.243, "structure_is_by_analogy": true}, {"formula": "NaPb", "space_group": "I4_1/acd", "share_of_atoms": 0.3, "formation_energy_eV_per_atom": -0.273, "structure_is_from": "the Materials Project"}], "energy_above_that_mixture_meV_per_atom": -20}, "measured": ["Measured at an unlisted temperature: a = 7.390 Å (Zeitschrift für Naturforschung B 35, 778, 1980; COD 7221226). The relaxed volume is 0.8% smaller.", "Measured: volume 25.22 Å³/atom (diffraction)."], "notes_on_the_results": {"notes": ["The crystal lies 7 meV per atom above another structure of this formula, one built by analogy with a form of Na₂CdSn, in space group P6_3/mmc. That structure has a formation energy of −0.241 eV per atom and 28.7 Å³ per atom, and is listed with 8 atoms in its primitive cell. On its own mesh of k-points, that structure's gap is zero in r²SCAN.", "The relaxed crystal is itself among the listed phases, one from the Materials Project, and the Materials Project or the COD lists a sample in its space group.", "No moments survive from a start with parallel spins.", "It has no gap, as the valence and conduction bands overlap, by at least 0.65 eV.", "With spin–orbit coupling it has no gap, as the valence and conduction bands overlap by at least 1.05 eV. Without it there is none, as they overlap by at least 0.65 eV. The two overlaps come from different k-points, so a change in them needn't all be the coupling's."]}, "run_times": {"relaxation_and_ground_state": ["Our DFT code, r²SCAN single point, 3 runs (4 atoms): from 6 s (7×7×7 k-mesh, light settings) to 9 s (5×5×5 k-mesh, spin-polarised) on 4 vCPUs (AMD EPYC), summing to 23 s.", "Our DFT code, r²SCAN relaxation, 2 runs (4 atoms, 4 steps): 8 s (7×7×7 k-mesh) and 19 s (13×13×13 k-mesh) on 4 vCPUs (AMD EPYC).", "Our DFT code, r²SCAN single point with band energies, 4 runs (4 atoms, 432 k-points): from 6 s (bands at 12 k-points) to 16 s (bands at 256 k-points) on 4 vCPUs (AMD EPYC), summing to 39 s.", "Our DFT code, r²SCAN single point with density of states (4 atoms, 11×11×11 k-mesh): 12 s on 4 vCPUs (AMD EPYC).", "Our DFT code, r²SCAN+SOC single point with density of states (4 atoms, 11×11×11 k-mesh): 8 s on 16 vCPUs (AMD EPYC).", "Our DFT code, r²SCAN+SOC single point with band energies (4 atoms, 11×11×11 k-mesh, bands at 8 k-points): 22 s on 4 vCPUs (AMD EPYC).", "Together these used 10 vCPU-minutes."]}}